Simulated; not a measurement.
{"formula": "Cs2PaMo3O12", "space_group": "R-3m", "property": "magnetic ordering temperature, exchange couplings and magnons", "method": {"name": "r²SCAN linear response, with a classical Monte Carlo", "program": "The DFT code and UppASD 6.0.2"}, "notes": ["These values belong to the calculated collinear order, which may well not be the real one, and another order would have others.", "The spins are turned slightly, with all the electrons free to relax, and the energy is mapped on E = −Σ J e·e over pairs of unit vectors, so a positive J favours parallel spins.", "The model leaves out anisotropy, which can hold a collinear order against a small gain.", "The Curie–Weiss temperature is much rougher than an ordering temperature, and can have the wrong sign where couplings compete.", "A coupling's neighbours are the number of such pairs that an atom of its first site has, on average.", "The values leave out spin–orbit coupling.", "The remaining notes are on the crystal's structure and ground state.", "Few compounds of Pa have been made, so a missing competing phase is likelier than usual.", "Without a U, r²SCAN can turn an insulating oxide or halide with moments into a metal.", "r²SCAN can give a metal moments that are too large, or that the real one lacks, and can choose the wrong order."], "caution": "Some of these results are doubtful; see the notes after them.", "values": {"curie_temperature_K": null, "mean_field_temperature_K": 147, "curie_weiss_temperature_K": 147, "model_keeps_the_order": false, "magnon_bandwidth_meV": null, "mean_spins_with_what_they_induce_μB": {"Mo": 0.32}, "chief_couplings": [{"pair": "Mo–Mo", "distance_Å": 3.67, "neighbours": 4, "J_meV": 8.4}, {"pair": "Mo–Mo", "distance_Å": 6.36, "neighbours": 4, "J_meV": -1.1}, {"pair": "Mo–Mo", "distance_Å": 6.66, "neighbours": 4, "J_meV": 0.6}, {"pair": "Mo–Mo", "distance_Å": 7.34, "neighbours": 4, "J_meV": 1.9}, {"pair": "Mo–Mo", "distance_Å": 7.34, "neighbours": 2, "J_meV": 0.0}, {"pair": "Mo–Mo", "distance_Å": 7.61, "neighbours": 2, "J_meV": 1.2}, {"pair": "Mo–Mo", "distance_Å": 7.61, "neighbours": 4, "J_meV": 0.7}, {"pair": "Mo–Mo", "distance_Å": 8.45, "neighbours": 8, "J_meV": -0.34}]}, "structure": {"cell": {"a": 7.343, "c": 18.945}, "sites": [["Cs", "6c", 0, 0, 0.3824], ["Pa", "3a", 0, 0, 0], ["Mo", "9d", 0.5, 0, 0.5], ["O", "18h", 0.122, 0.878, 0.179], ["O", "18h", 0.1383, 0.8617, 0.933]], "relaxed_in": "r²SCAN", "starting_structure": "a calculated one from the Alexandria database"}, "ground_state": {"method": "r²SCAN", "program": "dft", "energy_above_hull_meV_per_atom": 58, "magnetic_order": "ferromagnetic", "kind_of_order_is_decided_in_this_method": false}, "notes_on_the_results": {"notes": ["No d or f shell in it has a moment of over 0.25 μB, so the model takes the atoms with the largest moments for its spins. Such moments needn't act as rigid spins, so its temperatures may be far off.", "An oxide or a halide without a gap is often a false metal, whose couplings can be far from the real crystal's.", "In this calculation it is a metal.", "All of one atom's couplings add up to: Mo +37.9 meV. The model fades them out between 12 and 24 Å, and each sum is of the faded ones, though the chief couplings are given whole.", "Cooled in UppASD, the model ends in a spiral with a period of about 51 Å, 0.08 meV per spin below this order. That gain is 0.4% of the cooled state's energy. In that state the Mo–Mo pairs at 7.61 Å that are parallel in this order have a mean cosine of +0.71, and the Mo–Mo pairs at 8.45 Å that are parallel in this order have a mean cosine of +0.71.", "In a classical Monte Carlo (UppASD) the cooled state orders at 81 K, against 147 K in mean field. Since that state isn't the collinear order that was calculated, only the mean-field figure, which is nearly the same for both, is given as a value. Moments this small change their size as they turn, which the model leaves out, so the temperatures may be wrong by a factor of two or more.", "The response is on a k-mesh of 343 points, with a smearing of 0.1 eV.", "A metal's distant couplings converge slowly. In our test on 142 metals of up to 16 atoms, by the force theorem, a k-mesh 1.5 times as fine, with the couplings faded out by 36 Å, changed the mean-field temperature by a median 1%. It changed those stiffnesses and magnon speeds that we would give as values by a median 3%, and one in ten by over 14%, and it reversed the order's stability against small turns in 9 of the metals.", "The remaining notes are on the crystal's structure and ground state.", "The magnetic order is undecided, since a rougher run with opposed spins, which are slight within the atomic spheres, ended near or below parallel spins and wasn't followed up.", "The ground state's Fermi level lies about 0.3 eV above a gap of about 1.6 eV, with 1 electron between them for every 18 atoms."]}, "run_times": {"this_property": ["r²SCAN single point (18 atoms, 4×4×4 k-mesh, spin-polarised, light settings): 15 s on 4 vCPUs (Intel Xeon).", "r²SCAN single point with exchange couplings (18 atoms, 7×7×7 k-mesh, spin-polarised): 5.2 min on 8 vCPUs (Intel Xeon).", "UppASD, classical Heisenberg Monte Carlo temperature scan with the model's ground state (3 spins and 882 couplings per cell, supercells of some thousands of spins): 6.8 min on 2 vCPUs (AMD EPYC).", "Together these used 56 vCPU-minutes."]}}